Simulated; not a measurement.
{"title": "Cl* + H* → HCl(g), at an adatom and the nearest rest atom (N–H and In–Cl) on otherwise H-covered InN(0001)-2×2 with N adatoms", "sort": "recombinative desorption", "process": "epitaxy on InN from the vapour, or its doping, pretreatment or contamination", "equation": "Cl* + H* → HCl(g)", "surface": "H-covered InN(0001)-2×2 with N adatoms: the face that ends in In, with one adatom over a hollow and one rest atom in each 2×2 unit. Each dangling bond bears H, except at the reacting site. The site is an adatom and the nearest rest atom (N and In), of which the first bears H and the second Cl. In the equation, * marks a group on the surface.", "series": [{"series": "recombinative desorption, as the crystal changes (reaction: Cl* + H* → HCl(g); face: (0001)-2×2 with N adatoms; cover of the other sites: H; site: an adatom and the nearest rest atom)", "what_changes": "the crystal", "here": "InN, at an adatom and the nearest rest atom (N–H and In–Cl)"}, {"series": "recombinative desorption, as the reaction changes (crystal: InN; face: (0001)-2×2 with N adatoms; cover of the other sites: H; site: an adatom and the nearest rest atom)", "what_changes": "the reaction", "here": "Cl* + H* → HCl(g), at an adatom and the nearest rest atom (N–H and In–Cl)"}, {"series": "recombinative desorption, as the face changes (reaction: Cl* + H* → HCl(g); crystal: InN; cover of the other sites: H)", "what_changes": "the face", "here": "(0001)-2×2 with N adatoms, at an adatom and the nearest rest atom (N–H and In–Cl)"}], "method": {"slab": "The slab has 8 atomic layers, and was built at the bulk's r²SCAN+rVV10 lattice constants. Its lowest two layers are held, as is the underside's ending of H on three dangling bonds in four and BF₃ on the fourth. The top's reconstruction and cover were chosen, and weren't tested against others. For this record DFT relaxed all but the 45 held atoms of the slab's 126 (In₄₈B₃N₅₁H₁₄ClF₉), in a periodic cell of 12.25 by 12.25 Å at 120° (1.30 nm²) that is 27.5 Å high.", "dft": "Plane-wave PAW DFT in our DFT code, with a cutoff of 570 eV (around which the plane waves fade out), a 2×2 mesh of k-points shifted from Γ by 0.5 and 0.5 of a step, Gaussian smearing of 0.02 eV and a dipole correction. Each gas is one molecule in a box, at the same cutoff. Structures were converged on r²SCAN+rVV10's own forces, to 0.03 eV/Å unless a doubt says otherwise, by our optimiser, in which a learned potential only chooses the next point. Each energy is then a single point with a search for lower electronic states, magnetic ones included. The values in HSE06-D3(BJ), rev-vdW-DF2 and RPBE are such single points on r²SCAN+rVV10's structures, and not those methods' own minima or saddles. RPBE has no dispersion term, so can put a state that dispersion binds, as it does a large adsorbed molecule, far too high.", "search": "Paths were searched with the potential PET-MAD (PET-MAD-S 1.6, learned from r²SCAN without spin), with D3(BJ) added. From 1 choice of reacting atoms it relaxed 80 poses with the bonds half made, tried to climb from 1 of them to saddles, and drove the bonds from 10 other starts, and found 10 paths, repeats included. One of the lowest paths was then tried in DFT. A lower path, or another reaction altogether, may exist.", "zero_point_terms": "They are harmonic, from the vibrations of 10 atoms at and around the reacting bonds, with all the others held. Each is for r²SCAN+rVV10's own states, and needn't suit a method whose value is between others.", "warnings": "The optimiser's points go through the program's interface for dynamics, which can warn of a trajectory's energy whenever the search jumps to an unrelated structure. A real change of electronic state at a given structure shows against its single point, and is then listed as a doubt."}, "known_errors": ["This sort of step missed our check against measurements. Against 6 measured barriers to the desorption of H₂ from Si, Ge and diamond, and of HCl and HBr from Ge, with zero-point terms added and the lowest of our mechanisms for each, r²SCAN+rVV10 was off by 0.33 eV on average (15% of their mean size), and too high in 4. On the same structures the error was 0.34 eV (15%) in HSE06-D3(BJ), 0.43 eV (19%) in rev-vdW-DF2, 0.49 eV (21%) in RPBE. Of 8 differences over 0.3 eV between those cases, r²SCAN+rVV10 had the right sign in 8, and was off by 0.63 eV (39%) on average. Most of the references rest on desorption peaks with an assumed prefactor, and are uncertain by about 15%. The largest misses, on diamond, are each for one mechanism. ", "In 94 random steps of this kind, a second search with two to four times the tries found a path more than 0.1 eV lower, or one with no barrier, in 6, where barriers averaged 1.0 eV. Six slower ones hadn't ended, and neither search can find a mechanism that wasn't among its routes.", "On our structures, mostly of non-metals, VASP's single points repeated 133 of r²SCAN+rVV10's barriers to 0.008 eV on average (1% of their mean size), and 159 reaction energies to 0.012 eV (1%). A finer k-mesh moved such values by under 0.01 eV on average (under 1%), and by 0.17 eV at most.", "Energies are electronic ones, extrapolated to no smearing, with no zero-point, thermal or entropy terms and no spin–orbit coupling. They hold for this slab and coverage, and the slab's size wasn't varied for this case."], "doubts": ["Some of these results are doubtful; see the notes after them."], "reacting_bonds": {"site_and_mechanism": "the two groups join and leave", "bonds_to_form": ["H125–Cl126"], "bonds_to_break": ["N119–H125"], "bonds_free_to_break_or_stay": ["In3–Cl126"]}, "outcome": "No saddle was found. The atoms were dragged into the product's bonding, and fell out of it when they were let go. So as far as it was followed, the step needs only the rise to the products apart. The rest of the way to the gas wasn't calculated.", "values": [{"quantity": "rise with no saddle", "definition": "The energy of the products apart less that of the surface before the step. r²SCAN+rVV10 found no saddle on the way. The other methods didn't test for one.", "eV": {"r²SCAN+rVV10": 4.31, "HSE06-D3(BJ)": 4.48, "rev-vdW-DF2": 3.86, "RPBE": 3.48}, "agreement": "The slab's 3 methods with dispersion span 0.62 eV, or 14% of r²SCAN+rVV10's value.", "zero_point_term_to_add_eV": {"r²SCAN+rVV10": -0.15}}, {"quantity": "reaction energy", "definition": "The energy of the products apart less that of the surface before the step. It's negative where the step releases energy. The surface after is the lowest of 2 relaxed forms.", "eV": {"r²SCAN+rVV10": 4.31, "HSE06-D3(BJ)": 4.48, "rev-vdW-DF2": 3.86, "RPBE": 3.48}, "agreement": "The slab's 3 methods with dispersion agree on the sign, and span 0.62 eV, or 14% of r²SCAN+rVV10's value. RPBE, without dispersion, has the same sign as r²SCAN+rVV10.", "zero_point_term_to_add_eV": {"r²SCAN+rVV10": -0.15}}], "states": {"about": "All of these are r²SCAN+rVV10's, unless a key names another method. An atom's number is its place in the cell, and a bonded neighbour is any atom within about 1.3 times the sum of the covalent radii, which at a saddle can be a mere contact. Energies count from the surface before the step, with any arriving gas far away. Stiff vibrations are the harmonic ones above 1300 cm⁻¹, of the atoms around the reacting bonds alone. A slab's gap and edges are those of the whole thin slab at its k-points, surface states and underside included, so they aren't the material's own. Those points omit Γ, so they can overstate even the slab's gap, and serve only to compare states. Where a molecule has no bound empty level, its LUMO is a state of its box. The dipole is the whole cell's, and is positive where its positive end is on top.", "in_order": [{"state": "the surface before the step", "is": "a minimum", "energy_eV": 0.0, "lengths_Å": {"H125–Cl126": 4.09, "N119–H125": 1.02, "In3–Cl126": 2.43}, "stiff_vibrations_per_cm": [3479], "bonded_neighbours_Å": {"In3": "N17 2.12, N15 2.12, N13 2.12, Cl126 2.43", "N119": "H125 1.02, In7 2.25, In6 2.25, In10 2.25", "H125": "N119 1.02", "Cl126": "In3 2.43"}, "bader_charges_e": {"In3": 1.58, "N119": -1.35, "H125": 0.36, "Cl126": -0.7}, "gap_eV": {"r²SCAN+rVV10": 1.15, "HSE06-D3(BJ)": 1.75}, "band_edges_from_the_vacuum_eV": {"r²SCAN+rVV10": {"highest_filled": -5.6, "lowest_empty": -4.46}, "HSE06-D3(BJ)": {"highest_filled": -5.99, "lowest_empty": -4.24}}, "dipole_e_Å": 1.51}, {"state": "the path's start", "is": "a minimum", "energy_eV": 0.0, "lengths_Å": {"H125–Cl126": 4.08, "N119–H125": 1.02, "In3–Cl126": 2.43}}, {"state": "the path's end", "is": "no minimum, but the point to which the atoms were dragged", "energy_eV": 3.91, "lengths_Å": {"H125–Cl126": 1.29, "N119–H125": 2.66, "In3–Cl126": 4.79}}, {"state": "the surface after the step", "is": "a minimum", "bonded_neighbours_Å": {"In3": "N17 2.06, N13 2.07, N15 2.07", "N119": "In6 2.19, In7 2.20, In10 2.21"}, "bader_charges_e": {"In3": 1.45, "N119": -1.26}, "gap_eV": {"r²SCAN+rVV10": 0.08, "HSE06-D3(BJ)": 0.66}, "band_edges_from_the_vacuum_eV": {"HSE06-D3(BJ)": {"highest_filled": -4.83, "lowest_empty": -4.17}}, "dipole_e_Å": 1.65}, {"state": "the leaving gas", "is": "a molecule of HCl", "lengths_Å": {"H125–Cl126": 1.28}, "stiff_vibrations_per_cm": [2972], "bonded_neighbours_Å": {"H125": "Cl126 1.28", "Cl126": "H125 1.28"}, "bader_charges_e": {"H125": 0.29, "Cl126": -0.29}, "homo_lumo_gap_eV": {"r²SCAN+rVV10": 7.77, "HSE06-D3(BJ)": 8.29}}]}, "structures": {"about": "Positions in Å of the reacting groups and the atoms that hold them, with the vacuum along +z. The slab is periodic in its plane, so two bonded atoms may be printed a cell apart. The minima and saddles are r²SCAN+rVV10's.", "the path's start": "In3 1.02 1.77 17.09; In6 4.01 3.68 17.32; In7 1.19 5.31 17.32; In10 4.00 6.93 17.31; N13 2.03 0.02 16.45; N15 -1.00 1.77 16.45; N17 2.03 3.52 16.46; N119 3.07 5.31 18.55; H125 3.05 5.29 19.57; Cl126 1.01 1.75 19.52", "the surface after the step": "In3 1.02 1.77 16.75; In6 4.01 3.73 17.41; In7 1.23 5.34 17.41; In10 3.98 6.89 17.39; N13 2.04 -0.01 16.45; N15 -1.03 1.76 16.45; N17 2.04 3.53 16.46; N119 3.06 5.30 18.62"}, "notes_on_the_results": {"doubts": ["The single point of the surface after the step has a force of 0.10 eV/Å, where the run that made its structure had 0.00."]}, "run_times": ["relaxations with the learned potential PET-MAD and D3(BJ) (126 atoms): 27 s on 8 vCPUs (AMD EPYC).", "search for the step's paths with the learned potential PET-MAD and D3(BJ) (126 atoms): 872 s on 16 vCPUs (AMD EPYC).", "r²SCAN+rVV10 relaxation in our DFT code, with the learned potential PET-MAD choosing the steps, 3 runs (124 to 126 atoms): 81 to 380 s each on 16 vCPUs (AMD EPYC, Intel Xeon).", "r²SCAN+rVV10 single point in our DFT code, with a search for lower electronic states, 6 runs (124 to 126 atoms): 159 to 2,511 s each on 16 vCPUs (AMD EPYC, Intel Xeon).", "r²SCAN+rVV10 search for saddles and their ends in our DFT code, with the learned potential PET-MAD choosing the steps (126 atoms): 1,547 s on 16 vCPUs (AMD EPYC).", "r²SCAN+rVV10 relaxation of a molecule in our DFT code, with the learned potential PET-MAD choosing the steps (2 atoms): 20 s on 8 vCPUs (AMD EPYC).", "r²SCAN+rVV10 single point of a molecule in our DFT code, with a search for lower electronic states (2 atoms): 23 s on 8 vCPUs (AMD EPYC 9755).", "rev-vdW-DF2 single point of a molecule in our DFT code, with a search for lower electronic states (2 atoms): 17 s on 8 vCPUs (AMD EPYC 9755).", "RPBE single point of a molecule in our DFT code, with a search for lower electronic states (2 atoms): 12 s on 8 vCPUs (AMD EPYC 9755).", "HSE06-D3(BJ) single point of a molecule in our DFT code, with a search for lower electronic states (2 atoms): 15 s on 8 vCPUs (AMD EPYC 9755).", "rev-vdW-DF2 single point in our DFT code, with a search for lower electronic states, 2 runs (124 to 126 atoms): 260 to 653 s each on 16 vCPUs (AMD EPYC 9755, Intel Xeon).", "RPBE single point in our DFT code, with a search for lower electronic states, 2 runs (124 to 126 atoms): 225 to 637 s each on 16 vCPUs (AMD EPYC, Intel Xeon Platinum 8488C).", "HSE06-D3(BJ) single point in our DFT code, with a search for lower electronic states (126 atoms): 1,431 s on 16 vCPUs (AMD EPYC).", "HSE06-D3(BJ) single point in our DFT code, with a search for lower electronic states (124 atoms): 53 s on one H100.", "r²SCAN+rVV10 force constants by finite differences in our DFT code, 2 runs (124 to 126 atoms): 1,253 to 1,612 s each on 16 vCPUs (AMD EPYC, Intel Xeon).", "r²SCAN+rVV10 force constants by finite differences in our DFT code (2 atoms): 86 s on 8 vCPUs (AMD EPYC 9845)."]}